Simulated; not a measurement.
{"formula": "Be3Mn4Ge3O12S", "space_group": "P-43n", "property": "piezoelectric response", "method": {"name": "r²SCAN+U (U = 1.7 eV on Mn), from the Berry phases and stresses of strained cells, the Born charges and the vibrations at Γ, at 0 K, with those charges from Berry phases, and with the electronic permittivity in HSE06, in its magnetic order and averaged over that order's domains", "program": "dft", "known_error": "In our tests of r²SCAN on three crystals like wurtzite, d₃₃ was 2 to 20% from the measured one, and a soft crystal's coefficients, or those whose electrons' and atoms' parts largely cancel, can be much further off; none of those tests was on a magnet."}, "notes": ["The coefficients are the independent ones of one structural domain, in Voigt's notation, with x along a and y in the plane of a and b. e is for a held strain, and d for a free crystal. Both change sign in the inverted crystal.", "The remaining notes are on the crystal's structure and ground state.", "In our tests on oxides, the gap in r²SCAN with a U missed measured ones by 0.5 eV on average, and was about as often too wide as too narrow.", "r²SCAN+U can choose the wrong magnetic order, or give one to a crystal that really has none."], "caution": "Some of these results are doubtful; see the notes after them.", "structure": {"cell": {"a": 8.458}, "sites": [["Be", "6c", 0.25, 0.5, 0], ["Mn", "8e", 0.1676, 0.1676, 0.1676], ["Ge", "6d", 0.25, 0, 0.5], ["O", "24i", 0.0916, 0.3545, 0.6346], ["S", "2a", 0, 0, 0]], "relaxed_in": "r²SCAN+U (U = 1.7 eV on Mn)", "starting_structure": "a calculated one from the Materials Project"}, "values": {"largest_longitudinal_e_C_per_m2": 0.13, "largest_longitudinal_d_pC_per_N": 1.3, "largest_shear_d_pC_per_N": 2.3, "size_of_hydrostatic_d_pC_per_N": 0.0, "largest_longitudinal_g_mV_m_per_N": 21.9, "largest_thickness_coupling_k2_percent": 0.2, "largest_shear_thickness_coupling_k2_percent": 0.4, "largest_clamped_film_e31f_C_per_m2": 0.12, "largest_harvesting_figure_GPa": 0.25, "e_C_per_m2": {"e14": 0.11}, "d_pC_per_N": {"d14": 2.3}, "elastic_constants_GPa": {"C11": 153, "C12": 91.1, "C44": 48.0}}, "ground_state": {"method": "r²SCAN+U", "program": "dft", "energy_above_hull_meV_per_atom": 0, "magnetic_order": "antiferromagnetic"}, "notes_on_the_results": {"notes": ["Those differ slightly, which adds to the error of any difference between the runs, and can by itself fail a check.", "Perturbation theory here doesn't take r²SCAN with spin, so the electronic permittivity, on which k² and g rest in part, is HSE06's. The field's k-mesh was a little too coarse. So HSE06's response is corrected by half of the change that PBEsol+U shows from that mesh to a converged one, since HSE06's electronic permittivity changed by about that share in our tests. Uncorrected, the mean electronic permittivity is 3.09. In our tests HSE06's electronic permittivity was 5% below the measured one in MnO, and 7 to 25% below PBEsol+U's in four oxides.", "The longitudinal e is largest in size along [111], at +0.13 C/m². Of that, −0.19 comes from the electrons with the atoms held, and +0.32 from the atoms' shifts, to which the vibration at 767 cm⁻¹ (77% O and 14% Be, by kinetic energy) gives +0.43.", "A plate's most nearly longitudinal thickness vibration has a coupling k² of up to 0.2%, with the plate's normal along [111]. Along it, the static permittivity with the cell held is 6.8, and the stiffness against stretching is 176 GPa. A shear thickness vibration's k² is up to 0.4%, with the normal along [110]. Its motion is along (x, y, z) = (0.00, 0.00, 1.00), with an e of 0.11 C/m² in size and a stiffness at zero field of 48.0 GPa. The static permittivity along that normal is 6.8.", "In a film that its substrate holds in the plane, the transverse coefficient e₃₁,f, which is the charge on its faces for a stretch in the plane, is up to 0.12 C/m² in size, with the film's normal along (x, y, z) = (0.54, 0.54, 0.65). With that normal, e₃₁,f is −0.12 C/m² for a stretch along (x, y, z) = (0.71, −0.71, 0.00), against −0.11 for one across that. Of the −0.12, +0.19 comes from the electrons with the atoms held, and −0.31 from the atoms' shifts, to which the vibration at 767 cm⁻¹ (77% O and 14% Be, by kinetic energy) gives −0.42. The harvesting figure e₃₁,f²/ε is up to 0.25 GPa, with the normal along (x, y, z) = (0.54, 0.54, 0.65), where the film's relative permittivity is 6.8.", "In size, the largest longitudinal d is 1.3 pC/N, along [111]. The largest voltage coefficient g of a plate with electrodes on its faces, which is d over the free crystal's permittivity, both along its normal, is 21.9 mV m/N, along [111]. The largest shear coefficient of any cut is 2.3 pC/N in size, with the field along [001], and the shear in the plane normal to the field. The crystal isn't polar, so an equal pressure on all sides gives no polarisation.", "For comparison, the crystal was relaxed again and calculated wholly in PBEsol, with a U of 3.9 eV on Mn. Its volume there is the same. Its gap on the k-mesh is then 2.88 eV. That gives a largest longitudinal e of 0.12 C/m² and d of 1.3 pC/N. That relaxation, and any run in PBEsol with phonons or Berry phases, count in this record's times, but not in its values."]}, "run_times": {"this_property": ["r²SCAN+U finite-difference Γ-point phonons with their ground state (46 atoms, 3×3×3 k-mesh, spin-polarised): 67 min on 16 vCPUs (Intel Xeon).", "r²SCAN+U single point with Berry-phase polarisation, 42 runs (46 atoms, 3×3×3 k-mesh, spin-polarised): 15 s to 1.7 min each on 16 vCPUs, summing to 34 min.", "HSE06 single point (46 atoms, 4 k-points, spin-polarised): 56 s on 16 vCPUs (Intel Xeon).", "HSE06 DFPT permittivity and Born charges with their ground state (46 atoms, 4 k-points, spin-polarised): 18 min on 32 vCPUs (Intel Xeon).", "PBEsol+U single point, 3 runs (46 atoms, spin-polarised): from 15 s (3×3×3 k-mesh) to 63 s (5×5×5 k-mesh) on 16 vCPUs, summing to 2.0 min.", "PBEsol+U single point with band energies, 4 runs (46 atoms, 5×5×5 k-mesh, spin-polarised): from 76 s (bands at 37 k-points) to 2.6 min (bands at 59 k-points) on 16 vCPUs, summing to 7.7 min.", "PBEsol+U DFPT permittivity and Born charges with their ground state (46 atoms, 4 k-points, spin-polarised): 4.0 min on 16 vCPUs (Intel Xeon).", "PBEsol+U DFPT permittivity and Born charges with their ground state (46 atoms, 32 k-points, further k-points of its own for the field's response, spin-polarised): 3.3 min on 16 vCPUs (Intel Xeon).", "PBEsol+U relaxation (46 atoms, 3×3×3 k-mesh, spin-polarised, 6 steps): 42 s on 16 vCPUs (AMD EPYC).", "PBEsol+U DFPT Γ-point phonons, permittivity and Born charges with their ground state (46 atoms, 36 k-points, further k-points of its own for the field's response, spin-polarised): 22 min on 16 vCPUs (Intel Xeon).", "PBEsol+U single point with Berry-phase polarisation, 5 runs (46 atoms, 3×3×3 k-mesh, spin-polarised): 19 to 48 s each on 16 vCPUs (Intel Xeon), summing to 2.9 min.", "Together these used 48 vCPU-hours."]}}